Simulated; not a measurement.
{"formula": "NaCrP2S6", "space_group": "P2_1/c", "property": "band gap and magnetic moments under pressure", "method": {"name": "r²SCAN, from cells of slightly less and more volume with the shape and atoms relaxed, at 0 K", "program": "dft", "known_error": "In our tests of r²SCAN on nine mostly stiff crystals without moments, the gap's dE/d ln V was on average 1.0 eV from the measured one and its dE/dP 7 meV per GPa, though a soft crystal's error per GPa can be many times that, and those tests say nothing of a magnet's slopes."}, "notes": ["The remaining notes are on the crystal's structure and ground state.", "r²SCAN can choose the wrong magnetic order, or give one to a crystal that really has none."], "caution": "Some of these results are doubtful; see the notes after them.", "structure": {"cell": {"a": 7.309, "b": 5.91, "c": 22.472, "beta": 108.63}, "sites": [["Na", "4e", 0.241, 0.0683, 0.2786], ["Cr", "4e", 0.0236, 0.7484, 0.5396], ["P", "4e", 0.0837, 0.7426, 0.8852], ["P", "4e", 0.2276, 0.2433, 0.1283], ["S", "4e", 0.1558, 0.0892, 0.397], ["S", "4e", 0.1517, 0.6187, 0.3153], ["S", "4e", 0.1871, 0.5798, 0.4713], ["S", "4e", 0.2306, 0.0803, 0.547], ["S", "4e", 0.2835, 0.5905, 0.6248], ["S", "4e", 0.3726, 0.1039, 0.7067]], "relaxed_in": "r²SCAN", "starting_structure": "a calculated one from the Materials Cloud three-dimensional crystals database, as copied in the data set Massive Atomic Diversity"}, "values": {"gap_slope_with_pressure_meV_per_GPa": -66.6, "gap_slope_with_log_volume_eV": 0.74, "least_direct_gap_slope_with_log_volume_eV": 0.73, "log_moment_slope_with_log_volume": 0.06, "hydrostatic_bulk_modulus_GPa": 11.1}, "ground_state": {"method": "r²SCAN", "program": "dft", "energy_above_hull_meV_per_atom": 12, "band_gap_eV": 2.08, "magnetic_order": "antiferromagnetic"}, "notes_on_the_results": {"notes": ["With 2% less and more volume (steps of 0.02 in ln V), and the shape and atoms relaxed, in the same magnetic order, the pressure changes by +0.25 and −0.20 GPa, which is a bulk modulus of 11.1 GPa. Each 1% of volume changes a by 0.86%, b by 0.12% and c by −0.04%, and the angles too.", "The r²SCAN gap changes by −16 meV when squeezed and by +13 meV when stretched, so dE/d ln V is 0.74 eV and dE/dP is −66.6 meV per GPa.", "The gap stays direct, so the least direct gap has nearly the same slope.", "The integral of the spin density's size, which is 0.35 μB per atom, changes by −0.13% when squeezed and by +0.12% when stretched, so d ln m/d ln V is 0.06.", "A slope of under 1 eV in the volume is within the method's error, so even its sign is unsure.", "The remaining notes are on the crystal's structure and ground state.", "The crystal lies 12 meV per atom above another structure of this formula, one from the Materials Project in space group Fdd2.", "Without a U, the gap in r²SCAN of a compound with moments on an open d shell can be several times too narrow."]}, "run_times": {"this_property": ["r²SCAN relaxation in a fixed cell, 7 runs (40 atoms, 40 k-points, spin-polarised): from 1.7 min (3 steps) to 7.2 min (6 steps) on 16 vCPUs (Intel Xeon), summing to 28 min.", "r²SCAN single point with band energies, 3 runs (40 atoms, 40 k-points, bands at 33 k-points, spin-polarised): 2.0 to 3.1 min each on 16 vCPUs (Intel Xeon), summing to 7.4 min.", "Together these used 9.6 vCPU-hours."]}}